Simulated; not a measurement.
{"formula": "ZnSn2O5", "space_group": "Cmcm", "property": "dielectric response", "method": {"name": "r²SCAN perturbation theory, at 0 K", "program": "dft", "known_error": "In our tests against measurements, in r²SCAN, electronic permittivities of main-group and closed-shell compounds were typically 4% too high (65 crystals), and static ones under 20 were 4% off (85, mostly measured at room temperature)."}, "notes": ["The indices and the reflectance, at normal incidence, hold well below the gap and above the vibrations, and the polarisability is by Clausius and Mossotti's relation. A single permittivity is a mean over directions, and the single index and the reflectance follow from the mean electronic permittivity. The principal indices are listed lowest first, and the birefringence is their spread.", "Tensors have x along a and y in the plane of a and b, and a Born tensor is that of the atom at its site's listed position, with a row for each direction of the field. An element's sites are numbered in the structure's order.", "The listed frequencies are harmonic, at Γ and transverse, with each degenerate set given once. Stability away from Γ wasn't calculated.", "The values leave out spin–orbit coupling.", "The remaining notes are on the crystal's structure and ground state.", "The gap of an oxide of Zn, Cd, In or tetravalent Sn in r²SCAN is often half the real one."], "values": {"static_permittivity": 12.9, "electronic_permittivity": 3.86, "ionic_permittivity": 9.04, "refractive_index": 1.96, "principal_refractive_indices": [1.935, 1.974, 1.982], "birefringence": 0.047, "reflectance_below_the_gap": 0.106, "electronic_polarisability_Å3_per_formula_unit": 12.2, "static_permittivity_tensor": [[13.7, 0, 0], [0, 9.21, 0], [0, 0, 15.7]], "electronic_permittivity_tensor": [[3.75, 0, 0], [0, 3.93, 0], [0, 0, 3.9]], "born_charges_e": [{"site": "Zn", "mean": 2.34, "tensor": [[2.1, 0, 0], [0, 2.28, 0], [0, 0, 2.63]]}, {"site": "Sn", "mean": 4.04, "tensor": [[4.04, 0, 0], [0, 4.16, 0.16], [0, 0.24, 3.92]]}, {"site": "O1", "mean": -2.16, "tensor": [[-2.08, 0, 0], [0, -1.57, 0], [0, 0, -2.84]]}, {"site": "O2", "mean": -1.91, "tensor": [[-1.13, 0, 0], [0, -2.53, 0.01], [0, -0.17, -2.08]]}, {"site": "O3", "mean": -2.21, "tensor": [[-2.92, 0, 0], [0, -1.98, -0.15], [0, -0.14, -1.74]]}], "infrared_active_frequencies_cm-1": [66, 95, 154, 200, 218, 230, 283, 324, 338, 361, 379, 385, 497, 582, 612, 621, 650, 689], "permittivity_that_each_adds": [1.42, 1.31, 0.15, 1.31, 0.03, 0.88, 0.52, 0.73, 0.16, 0.0, 0.08, 1.18, 0.61, 0.07, 0.41, 0.04, 0.02, 0.13], "other_optical_frequencies_cm-1": [80, 86, 122, 141, 144, 147, 167, 167, 202, 213, 215, 248, 260, 294, 320, 327, 366, 435, 445, 548, 577, 607, 626, 726, 727, 731, 751], "highest_polar_longitudinal_frequency_cm-1": 748}, "structure": {"cell": {"a": 3.937, "b": 10.326, "c": 10.28}, "sites": [["Zn", "4c", 0, 0.1823, 0.25], ["Sn", "8f", 0, 0.1368, 0.567], ["O", "4c", 0, 0.7752, 0.25], ["O", "8f", 0, 0.0513, 0.1135], ["O", "8f", 0, 0.3076, 0.06]], "relaxed_in": "r²SCAN", "starting_structure": "a calculated one from the Alexandria database"}, "ground_state": {"method": "r²SCAN", "program": "dft", "energy_above_hull_meV_per_atom": 85, "magnetic_order": "none"}, "notes_on_the_results": {"notes": ["Of the 9.04 that the ions add to the mean permittivity, 1.42 comes from the vibration at 66 cm⁻¹ (kinetic energy 69% Sn and 25% O), 1.31 from that at 95 cm⁻¹ (83% Zn and 13% Sn) and 1.31 from that at 200 cm⁻¹ (46% Zn, 41% O and 13% Sn). The polar vibrations' mean frequency, weighted by what each adds and taken over inverse squares, is 127 cm⁻¹.", "The lowest optical vibration's kinetic energy is 69% Sn and 25% O, and the highest one's 97% O.", "The structure's symmetry forbids piezoelectricity."]}, "run_times": {"this_property": ["r²SCAN DFPT Γ-point phonons, permittivity and Born charges with their ground state (16 atoms, 80 k-points, further k-points of its own for the field's response): 6.0 min on 4 vCPUs (Intel Xeon Platinum 8488C)."]}}